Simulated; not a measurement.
{"formula": "AuZn12Ga6", "space_group": "R-3", "property": "plasma frequency and Fermi velocity", "method": {"name": "r²SCAN", "program": "The DFT code and BoltzTraP2 26.3.1", "known_error": "In our tests on 28 metals, its plasma frequencies missed the measured ones by 13% in the median and were mostly too high, most of all in the magnets Fe and FeSn, at 1.7 and 2.6 times the measured."}, "notes": ["BoltzTraP2 interpolated the bands from 7346 irreducible k-points. The sums over the Fermi surface are at 300 K, without spin–orbit coupling. The plasma frequency is Drude's, unscreened. All electrons are taken to have one mean free path λ, which isn't calculated. Correlations that make electrons heavier are left out."], "structure": {"cell": {"a": 10.439, "c": 10.274}, "sites": [["Au", "3a", 0, 0, 0], ["Zn", "18f", 0.0486, 0.2565, 0.9337], ["Zn", "18f", 0.0524, 0.2565, 0.4421], ["Ga", "18f", 0.0333, 0.1689, 0.6932]], "relaxed_in": "r²SCAN", "starting_structure": "a calculated one from the Alexandria database"}, "values": {"plasma_frequency_eV": 4.49, "rms_fermi_velocity_1e5_m_per_s": 6.61, "resistivity_times_mean_free_path_1e-16_ohm_m2": 17.7, "lowest_plasma_frequency_eV": 4.27, "highest_plasma_frequency_eV": 4.6, "resistivity_times_mean_free_path_along_best_axis_1e-16_ohm_m2": 16.8, "resistivity_times_mean_free_path_along_worst_axis_1e-16_ohm_m2": 19.9}, "ground_state": {"method": "r²SCAN", "program": "dft", "energy_above_hull_meV_per_atom": 85, "magnetic_order": "none"}, "notes_on_the_results": {"notes": ["The plasma frequency is 4.60 eV in the ab plane and 4.27 along c, with a root mean square of 4.49. On their own k-mesh, these sums have 0.30 states per eV and atom at the Fermi level.", "The resistivity times λ is 16.8 × 10⁻¹⁶ Ω m² in the ab plane and 19.9 along c, with a harmonic mean of 17.7."]}, "run_times": {"this_property": ["r²SCAN single point with band energies, 16 runs (19 atoms, 160 k-points): from 31 s (bands at 46 k-points) to 3.5 min (bands at 1,469 k-points) on 16 vCPUs, summing to 29 min.", "BoltzTraP2, band interpolation and Boltzmann transport, 5 runs (19 atoms, 6 bands): from 5 s (46 irreducible k-points) to 39 s (2,446 irreducible k-points) on 4 vCPUs (AMD EPYC), summing to 69 s.", "BoltzTraP2, band interpolation and Boltzmann transport (19 atoms, 6 bands, 7,346 irreducible k-points): 2.5 min on 32 vCPUs (Intel Xeon).", "Together these used 9.1 vCPU-hours."]}}